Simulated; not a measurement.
{"material": "amorphous Ge₁₁Ga₈Se₈₁", "family": "infrared chalcogenide glasses", "design": {"base": "Se", "second": "Ge", "second_percent": 11, "third": "Ga", "third_percent": 8, "fourth": null, "fourth_percent": 0}, "nominal_atomic_percent": {"Ga": 8.0, "Ge": 11.0, "Se": 81.0}, "method": "One cell of this glass, which learned potentials quenched from the melt and DFT then relaxed. One cell's values scatter about the glass's. The melts were cooled under a load, which was chosen to bring six trial glasses near their measured densities. So fast a quench leaves more disorder than a real glass has, and the composition may really crystallise or unmix. VASP then calculated the cells in r²SCAN+rVV10 at one k-point, without spin. A learned potential proposes how the ions follow a strain or a field, and directions in which it slides are pinned. That can leave one cell's modulus a fifth too high. The moduli are Voigt's averages, an upper bound. Neighbours are counted within 0.4 Å of the sum of their covalent radii but not across four-membered rings, and their means are over the atoms. The mean bond length averages each kind of bond's median. The formation energy is from the elements' crystals and molecules, with no correction. The electrons' responses are plain r²SCAN's. The spectrum is of independent electrons on a finer mesh, with the empty bands raised by HSE06's shift. Tauc's line is fitted where α is 100,000 to 400,000 per cm. The index is at 1550 nm, from that spectrum alone. The index leaves out the defects' absorption, below the Tauc gap or under 0.25 eV in r²SCAN. A nearly gapless cell's index can be a fifth from the others'.", "check_against_measurements": {"summary": "Against measurements on chalcogenide films and glasses, this method's mean error, and its root-mean-square error in a change, were: density 3% low and 4% (32 cases, and 1 with no value); Young's modulus 14% low and 20% (32 cases); index 7% high and 11% (18 cases); dielectric constant κ 4% high and 24% (8 cases, and 2 with no value); Tauc gap 22% low and 29% (27 cases). Over amorphous materials of all sorts, they were 1% high and 2% for 50 bond lengths, and 1% high and 13% for 53 coordination numbers. Between like materials the Tauc gap did no better than predicting no change. There were too few cases to judge dielectric constant κ. No formation energy or thermal conductivity was compared.", "properties": {"density": {"bar": "met", "least_change_taken_as_resolved": "10%"}, "Young's modulus": {"bar": "missed, with an error in a change of 20%, against a bar of 13% and 44% for predicting no change", "least_change_taken_as_resolved": "22%"}, "refractive index": {"bar": "missed, with an error in a change of 11%, against a bar of 3.5% and 22% for predicting no change", "least_change_taken_as_resolved": "13%"}, "mean bond length": {"bar": "missed, with an error in a change of 2.7% among films, against a bar of 2% and 22% for predicting no change", "least_change_taken_as_resolved": "4%"}, "mean coordination number": {"bar": "missed, with an error in a change of 13% (15% among films), against a bar of 10% and 69% for predicting no change", "least_change_taken_as_resolved": "17%"}}, "failed": {"Tauc gap, between like materials": "an error in a change of 29%, against a bar of 9% and 24% for predicting no change"}}, "atoms_in_the_cell": {"Ga": 8, "Ge": 11, "Se": 81}, "density_g_per_cm3": 4.22, "youngs_modulus_gpa": 14.997, "mean_coordination": 2.44, "mean_bond_length_angstrom": 2.388, "formation_energy_ev_per_atom": -0.14, "bulk_modulus_gpa": 11.415, "shear_modulus_gpa": 5.853, "failures": [], "structure_from_the_learned_potential": {"cubic_cell_side_angstrom": 14.418, "positions_angstrom": {"Ga": [[4.26, 9.957, 4.876], [7.779, 13.947, 8.483], [9.473, 6.129, 2.414], [6.347, 6.367, 0.885], [12.285, 9.028, 2.179], [6.222, 10.549, 7.986], [6.047, 12.515, 5.46], [11.042, 13.803, 9.835]], "Ge": [[6.363, 4.685, 11.993], [13.052, 8.236, 13.216], [11.657, 10.474, 10.855], [8.827, 2.291, 12.709], [6.292, 7.389, 9.769], [13.781, 14.258, 8.093], [8.009, 10.16, 11.015], [10.333, 3.017, 3.797], [7.015, 3.935, 3.637], [10.334, 10.945, 3.864], [5.34, 1.324, 7.041]], "Se": [[13.976, 1.623, 9.705], [6.768, 8.253, 7.636], [11.716, 6.985, 3.422], [12.783, 10.651, 4.03], [5.466, 0.325, 4.891], [5.436, 2.58, 12.444], [5.084, 6.231, 13.215], [8.422, 1.442, 0.498], [0.253, 12.091, 8.712], [11.095, 9.549, 12.974], [3.27, 12.696, 12.517], [8.23, 1.91, 3.85], [3.201, 9.293, 9.069], [12.6, 12.606, 11.228], [6.259, 5.03, 9.638], [9.023, 13.688, 0.017], [10.496, 10.498, 1.574], [5.428, 14.267, 8.855], [13.048, 8.828, 9.818], [10.422, 4.339, 5.791], [11.191, 1.779, 12.539], [3.53, 9.428, 13.636], [8.876, 1.349, 7.334], [13.289, 9.627, 6.067], [4.052, 7.796, 10.619], [5.114, 9.561, 0.967], [8.664, 4.633, 12.654], [0.311, 3.597, 3.604], [14.175, 8.627, 0.846], [11.557, 13.792, 7.495], [12.276, 3.198, 6.765], [7.14, 1.319, 11.315], [0.752, 0.538, 6.294], [7.928, 10.628, 13.392], [1.777, 4.03, 0.43], [2.329, 10.51, 3.508], [14.014, 4.945, 12.117], [1.928, 5.396, 9.192], [12.141, 6.041, 13.043], [2.475, 1.717, 9.173], [8.844, 13.554, 10.581], [8.486, 7.442, 0.762], [13.879, 4.885, 6.617], [3.742, 0.765, 1.331], [5.051, 4.051, 4.989], [14.038, 4.135, 1.453], [0.862, 11.396, 6.487], [7.104, 2.894, 7.336], [14.335, 13.157, 5.08], [1.465, 0.369, 0.71], [12.028, 1.327, 4.092], [11.168, 7.915, 5.578], [11.51, 1.814, 10.185], [10.679, 4.152, 1.756], [1.56, 13.851, 11.561], [1.747, 5.417, 4.132], [8.002, 7.814, 11.34], [1.236, 1.332, 13.053], [8.162, 5.848, 4.397], [7.951, 12.044, 6.952], [2.436, 3.641, 10.62], [11.086, 14.092, 2.736], [0.217, 8.837, 11.541], [1.487, 5.72, 13.243], [3.327, 2.65, 7.17], [4.668, 7.577, 2.159], [3.688, 4.659, 3.078], [3.748, 7.706, 5.57], [2.781, 12.782, 3.427], [6.024, 11.139, 10.28], [4.539, 13.054, 1.817], [2.153, 8.227, 7.215], [6.31, 10.73, 3.873], [9.808, 10.424, 9.405], [4.28, 11.471, 6.82], [9.301, 9.282, 5.237], [9.576, 13.109, 4.304], [6.978, 12.713, 13.621], [14.027, 5.57, 8.87], [2.104, 11.206, 13.999], [6.332, 4.002, 1.406]]}}, "structure_relaxed_by_dft": {"cubic_cell_side_angstrom": 14.504, "positions_angstrom": {"Ga": [[4.281, 10.012, 4.842], [7.694, 13.981, 8.552], [9.579, 6.094, 2.441], [6.466, 6.407, 0.919], [12.325, 9.09, 2.302], [6.18, 10.574, 7.996], [6.013, 12.628, 5.507], [10.917, 13.89, 9.732]], "Ge": [[6.384, 4.723, 12.082], [13.095, 8.356, 13.349], [11.657, 10.339, 10.811], [8.75, 2.224, 12.848], [6.249, 7.436, 9.836], [13.732, 14.361, 8.32], [8.041, 10.177, 10.995], [10.403, 3.001, 3.867], [7.09, 3.947, 3.673], [10.33, 11.044, 3.906], [5.284, 1.345, 7.116]], "Se": [[13.799, 1.724, 9.865], [6.714, 8.27, 7.676], [11.743, 7.048, 3.534], [12.788, 10.769, 4.136], [5.362, 0.345, 4.954], [5.387, 2.617, 12.502], [5.177, 6.305, 13.33], [8.308, 1.379, 0.55], [14.33, 12.262, 9.34], [11.16, 9.747, 13.039], [3.426, 12.911, 12.185], [8.28, 1.912, 3.949], [3.145, 9.342, 9.133], [12.685, 12.608, 11.084], [6.24, 5.068, 9.719], [8.899, 13.682, 0.101], [10.61, 10.612, 1.611], [5.341, 14.319, 8.892], [13.219, 8.801, 9.905], [10.525, 4.357, 5.838], [11.085, 1.598, 12.627], [3.759, 9.579, 13.672], [8.848, 1.322, 7.462], [13.361, 9.958, 6.274], [4.014, 7.845, 10.692], [5.309, 9.665, 1.006], [8.685, 4.581, 12.733], [0.505, 3.557, 3.645], [14.199, 8.733, 0.898], [11.593, 13.889, 7.456], [12.34, 3.142, 6.815], [7.062, 1.313, 11.416], [0.903, 0.406, 6.755], [7.968, 10.658, 13.358], [1.851, 4.192, 0.426], [2.494, 10.599, 3.249], [14.059, 5.116, 12.124], [1.874, 5.532, 9.267], [12.211, 6.141, 13.177], [2.406, 1.842, 9.241], [8.809, 13.541, 10.646], [8.6, 7.479, 0.817], [14.115, 4.637, 6.613], [4.39, 0.465, 0.888], [5.142, 4.083, 5.05], [14.228, 4.208, 1.548], [0.931, 11.229, 6.487], [7.085, 2.868, 7.437], [0.348, 13.185, 5.271], [1.996, 0.462, 0.779], [12.056, 1.272, 4.168], [10.997, 7.997, 5.608], [11.376, 1.82, 10.259], [10.742, 4.09, 1.786], [1.517, 14.11, 11.758], [1.839, 5.43, 4.228], [8.043, 7.837, 11.327], [1.668, 1.531, 13.259], [8.258, 5.843, 4.433], [7.909, 12.105, 6.987], [2.356, 3.752, 10.707], [11.055, 14.223, 2.724], [0.22, 8.953, 11.7], [1.413, 5.852, 13.338], [3.34, 2.752, 7.26], [4.739, 7.674, 2.151], [3.808, 4.769, 3.134], [3.712, 7.791, 5.57], [3.032, 12.815, 3.128], [6.03, 11.143, 10.306], [4.97, 12.827, 1.618], [2.149, 8.262, 7.262], [6.355, 10.841, 3.896], [9.85, 10.387, 9.34], [4.235, 11.521, 6.799], [9.158, 9.323, 5.083], [9.537, 13.229, 4.252], [6.95, 12.731, 13.545], [14.103, 5.63, 8.787], [2.429, 11.449, 13.838], [6.424, 4.034, 1.429]]}}, "run_times": ["melt and quench on a learned NEP in LAMMPS, and an anneal on PET-MAD-S 1.6, 6 runs (100 atoms): 646 to 828 s each on 4 vCPUs (AMD EPYC).", "r²SCAN+rVV10 relaxation in VASP, 6 runs (100 atoms): 755 to 2,524 s each on 16 vCPUs (AMD EPYC, Intel Xeon).", "r²SCAN response to a field in VASP (100 atoms): 3,134 s on 16 vCPUs (AMD EPYC).", "r²SCAN+rVV10 force constants in VASP (100 atoms): 567 s on 16 vCPUs (Intel Xeon).", "r²SCAN+rVV10 elastic constants in VASP, 6 runs (100 atoms): 908 to 1,499 s each on 16 vCPUs (AMD EPYC, Intel Xeon).", "HSE06 levels in VASP, 4 runs (100 atoms): 271 to 1,438 s each on 16 vCPUs (AMD EPYC, Intel Xeon).", "r²SCAN optical spectrum in VASP, 4 runs (100 atoms): 510 to 625 s each on 16 vCPUs (AMD EPYC, Intel Xeon).", "r²SCAN response to a field in VASP, with no result, 3 runs: 99 to 123 s each on 16 vCPUs (AMD EPYC, Intel Xeon)."]}